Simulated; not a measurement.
{"formula": "Fr3(B12H12)At", "space_group": "R-3m", "property": "effective masses", "method": {"name": "r²SCAN without spin–orbit coupling or phonons, as the bare bands' conductivity masses, averaged over each edge's carriers at 300 K", "program": "The DFT code and BoltzTraP2 26.3.1", "known_error": "Without spin–orbit coupling, masses in compounds of Tl, Pb, Bi, Po or At can be far off, and in our tests on two lead chalcogenides were about four times the measured ones or more."}, "notes": ["A carrier's mass is the harmonic mean over directions.", "The distance to the next band is the least at one k-point, among the states within 0.1 eV of the edge.", "Spin–orbit coupling on its heavy atoms can change the masses markedly.", "The remaining notes are on the crystal's structure and ground state.", "Nearly all the compounds of At and Fr from which the hull is built are copies of like elements' compounds, so a missing competing phase is likelier than usual.", "Spin–orbit coupling, left out unless a result names it, is strong in At. In our r²SCAN tests it raised four astatides' formation energies by 0.2 eV per At atom, lowered KAtF₄'s by as much, and narrowed the astatides' gaps by up to 0.9 eV.", "The gap in r²SCAN is typically 20 to 30% too narrow, by our tests.", "With spin–orbit coupling a gap in r²SCAN is usually too narrow, so it needn't be nearer the real one than the gap without."], "structure": {"cell": {"a": 11.024, "c": 12.233}, "sites": [["Fr", "9d", 0.5, 0, 0.5], ["B", "18h", 0.0538, 0.9462, 0.3901], ["B", "18h", 0.087, 0.913, 0.526], ["H", "18h", 0.0922, 0.9078, 0.3125], ["H", "18h", 0.1488, 0.8512, 0.5449], ["At", "3a", 0, 0, 0]], "relaxed_in": "r²SCAN", "starting_structure": "a guess, made by putting other elements into another crystal's structure, with its cell estimated from like compounds, by learned potentials and a fit to DFT's volumes"}, "values": {"electron_mass_mₑ": 0.37, "electron_masses_by_direction_mₑ": {"in the ab plane": 0.35, "along c": 0.42}, "electron_density_of_states_mass_mₑ": 0.37, "effective_density_of_conduction_states_at_300_K_per_cm3": 5.6e+18, "conduction_bottom_at": "Γ", "distance_to_the_next_conduction_band_eV": 0.93, "hole_mass_mₑ": 1.2, "hole_masses_by_direction_mₑ": {"in the ab plane": 1.1, "along c": 1.4}, "hole_density_of_states_mass_mₑ": 9.1, "effective_density_of_valence_states_at_300_K_per_cm3": 6.9e+20, "valence_top_at": "Γ", "distance_to_the_next_valence_band_eV": 0.0}, "ground_state": {"method": "r²SCAN", "program": "dft", "energy_above_hull_meV_per_atom": 4, "magnetic_order": "none"}, "run_times": {"this_property": ["r²SCAN single point with band energies, 6 runs (28 atoms, 3×3×3 k-mesh): from 10 s (bands at 23 k-points) to 91 s (bands at 320 k-points) on 16 vCPUs, summing to 4.2 min.", "BoltzTraP2, band interpolation and Boltzmann transport (28 atoms, 4 bands, 640 irreducible k-points): 12 s on 4 vCPUs (Intel Xeon).", "Together these used 69 vCPU-minutes."]}}